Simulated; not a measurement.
{"formula": "Ca2Pt2In3Sn", "space_group": "Cm", "property": "relaxed structure and formation energy", "method": {"name": "r²SCAN", "program": "our DFT code", "known_error": "On alloys and other crystals with few anions or none in our tests, it missed measured formation enthalpies by 0.05 eV per atom and volumes by 1.5% on average. Its competing phases and elements may have used one too. Put on one zero, their energies agreed within 0.13 meV per atom in nine of ten, but about one magnetic run in fifty ended in another state."}, "notes": ["A learned potential took the relaxation's first steps, and DFT finished it. No distortion of lower symmetry was looked for, except any that an order of spins or orbitals brings, so the crystal may be unstable against one.", "The values with spin–orbit coupling rest on a further run, with no atom moved. All the others leave it out. In our tests on six compounds, our DFT code and VASP differed by 0.01 eV per atom on average in the coupling's effect on the formation energy.", "The hull is built from a list of measured and predicted phases of these elements, in the same method. Most of those were relaxed by a learned potential and then loosely by DFT, which in a few left the potential's cell as it was.", "In our tests the cohesive energies of 22 transition metals missed by 0.4 eV per atom on average, and a compound carries its elements' errors in proportion.", "The states at the Fermi level are averaged over about 0.1 eV.", "A label such as Ca1 counts that element's sites, in the structure's order.", "The formation energy is relative to fcc Ca, fcc Pt, tetragonal In and grey Sn.", "Our list of phases has no other structure of this formula, so none was compared.", "r²SCAN puts grey tin, the reference for Sn, about 0.1 eV per atom too far below white tin, the metal (against the real difference in Mehl et al., arXiv:2010.07168). So a metal's formation energy can be about 0.1 eV too high for each Sn atom, as our fit to measured intermetallics also finds, with a wide scatter. That changes its energy above the hull only where elemental Sn is a competing phase."], "structure": {"cell": {"a": 10.645, "b": 4.44, "c": 7.666, "beta": 90.36}, "sites": [["Ca", "2a", 0, 0, 0], ["Ca", "2a", 0.1383, 0, 0.5001], ["Pt", "2a", 0.2817, 0, 0.9941], ["Pt", "2a", 0.8557, 0, 0.5029], ["In", "2a", 0.4246, 0, 0.2983], ["In", "2a", 0.4296, 0, 0.6973], ["In", "2a", 0.7123, 0, 0.2], ["Sn", "2a", 0.713, 0, 0.8001]], "relaxed_in": "r²SCAN", "before_relaxation": {"source": "a calculated one from the Open Quantum Materials Database", "space_group": "Cm", "cell": {"a": 10.635, "b": 4.435, "c": 7.822, "beta": 90.2}, "sites": [["Ca", "2a", 0, 0, 0], ["Ca", "2a", 0.1365, 0, 0.4986], ["Pt", "2a", 0.2829, 0, 0.9947], ["Pt", "2a", 0.8522, 0, 0.5029], ["In", "2a", 0.4252, 0, 0.2983], ["In", "2a", 0.4288, 0, 0.6975], ["In", "2a", 0.711, 0, 0.1999], ["Sn", "2a", 0.7116, 0, 0.8001]]}}, "values": {"formation_energy_eV_per_atom": -0.824, "energy_above_hull_meV_per_atom": 0, "cohesive_energy_eV_per_atom": 4.07, "band_gap_eV": 0.0, "states_at_fermi_level_per_eV_per_atom": 0.33, "unenhanced_sommerfeld_coefficient_mJ_per_K2_per_mol_of_atoms": 0.78, "density_g_per_cm3": 8.56, "volume_Å3_per_atom": 22.65, "magnetic_order": "none", "formation_energy_with_spin_orbit_eV_per_atom": -0.812, "band_gap_with_spin_orbit_eV": 0.0, "states_at_fermi_level_with_spin_orbit_per_eV_per_atom": 0.34, "dimensions_of_bonding": 3, "is_polar": true, "nearest_neighbours_Å": {"Pt–Sn": 2.75, "Pt–In": 2.77, "Ca–Pt": 3.0}, "neighbours": {"Ca1": "3 Pt (1 at 3.00 and 2 at 3.21 Å), 7 In (4 at 3.29, 1 at 3.43 and 2 at 3.51 Å) and 3 Sn (1 at 3.41 and 2 at 3.53 Å)", "Ca2": "3 Pt (1 at 3.01 and 2 at 3.21 Å), 2 Sn at 3.29 Å and 8 In at 3.30 to 3.53 Å", "Pt1": "2 Sn at 2.77 Å, 4 In (2 at 2.78 and 2 at 2.83 Å) and 3 Ca (1 at 3.00 and 2 at 3.21 Å)", "Pt2": "1 Sn at 2.75 Å, 5 In (1 at 2.77, 2 at 2.78 and 2 at 2.82 Å) and 3 Ca (1 at 3.01 and 2 at 3.21 Å)", "In1": "3 Pt (1 at 2.78 and 2 at 2.82 Å), 4 In (1 at 3.06, 1 at 3.16 and 2 at 3.25 Å) and 5 Ca (2 at 3.29, 1 at 3.43 and 2 at 3.53 Å)", "In2": "3 Pt at 2.78 Å, 1 In at 3.06 Å, 3 Sn (1 at 3.11 and 2 at 3.30 Å) and 5 Ca (2 at 3.29, 1 at 3.44 and 2 at 3.49 Å)", "In3": "3 Pt (1 at 2.77 and 2 at 2.83 Å), 1 Sn at 3.07 Å, 3 In (1 at 3.16 and 2 at 3.25 Å) and 5 Ca (2 at 3.30, 1 at 3.43 and 2 at 3.51 Å)", "Sn": "3 Pt (1 at 2.75 and 2 at 2.77 Å), 4 In (1 at 3.07, 1 at 3.11 and 2 at 3.30 Å) and 5 Ca (2 at 3.29, 1 at 3.41 and 2 at 3.53 Å)"}, "lowest_mixture_of_other_formulas": [{"formula": "CaPtIn2", "space_group": "Cmcm", "share_of_atoms": 0.5, "formation_energy_eV_per_atom": -0.824, "structure_is_from": "the Materials Project"}, {"formula": "CaPtInSn", "space_group": "Cmc2_1", "share_of_atoms": 0.5, "formation_energy_eV_per_atom": -0.817, "structure_is_from": "OQMD"}], "energy_above_that_mixture_meV_per_atom": -3}, "notes_on_the_results": {"notes": ["The relaxed crystal is itself among the listed phases, one from OQMD.", "No moments survive from a start with parallel spins."]}, "run_times": {"relaxation_and_ground_state": ["The learned potential PET-MAD, first guess at the structure, which DFT may not use (8 atoms): 14 s on 4 vCPUs (AMD EPYC).", "Our DFT code, r²SCAN single point, 3 runs (8 atoms): from 13 s (60 k-points, spin-polarised) to 26 s (200 k-points, spin-polarised, light settings) on 4 vCPUs (AMD EPYC), summing to 60 s.", "Our DFT code, r²SCAN single point (8 atoms, 540 k-points): 15 s on 16 vCPUs (AMD EPYC).", "Our DFT code, r²SCAN relaxation (8 atoms, 240 k-points, 6 steps): 21 s on 16 vCPUs (AMD EPYC).", "Our DFT code, r²SCAN single point with band energies (8 atoms, 240 k-points, bands at 377 k-points): 24 s on 16 vCPUs (AMD EPYC).", "Our DFT code, r²SCAN single point with density of states (8 atoms, 108 k-points, 864-point k-mesh for the density of states): 17 s on 16 vCPUs (AMD EPYC).", "Our DFT code, r²SCAN+SOC single point with density of states (8 atoms, 108 k-points, 864-point k-mesh for the density of states): 62 s on 16 vCPUs (AMD EPYC).", "Together these used 42 vCPU-minutes."]}}